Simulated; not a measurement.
{"material": "amorphous ZrO₂", "defect": "I in place of O", "method": "These results are calculated by density functional theory, in the hybrid HSE06 unless a key names another functional. The film is modelled by 6 periodic cells, with no surface, which were chosen from 12 for a low energy and a wide gap. First the learned potential PET-MAD-S 1.6 quenched them from the melt at about 70 K/ps, with springs to keep hot anions from pairing. r²SCAN then aged each by keeping whichever of over 100 local disturbances lowered it, and r²SCAN+rVV10 relaxed it to zero stress. Plain r²SCAN then relaxed its atoms once more. Each site is a random O atom of a cell. The film only relaxes about the defect, and isn't melted or annealed with it, so an impurity that was there during growth may be bonded otherwise. Our plane-wave PAW DFT code relaxed each charge at fixed volume and spin, first in r²SCAN (500 eV) from distorted starts and from the neighbouring charges' structures, and then in HSE06 (450 eV) from the best of those, at Γ. Spin–orbit coupling and zero-point motion are left out. Charged cells have Kumagai and Oba's correction, and vertical levels that of Gake et al., both in our own code, with the film's dielectric constants from perturbation theory in r²SCAN, at Γ in one to three of its cells.", "known_error": "In our tests, mostly on vacancies, H and main-group guests in oxides and nitrides, a site's thermodynamic level in HSE06 moved by 0.05 eV in VASP at the same structures (root mean square), by 0.2 in a cell four times as large, and by 0.2 with 60% more starts, which moved a mean of six sites by 0.1. Most hardly moved, and a few by 1 eV or more. Those starts moved HSE06's vertical levels by 0.4 eV, and formation energies in both HSE06 and r²SCAN by 0.2, apart from two sites in Si₃N₄. Where we compared them, HSE06's gaps of such cells lay from about 1.5 eV under measured ones (SiO₂ and AlN) to about 1 over (Nb₂O₅), so whether a level near an edge is in a real film's gap isn't settled.", "check_against_measurements": "In HSE06, eleven vertical levels in amorphous oxides were 0.9 eV from measured absorption, photoemission and detrapping energies (root mean square), which misses our bar of 0.6, though an absorption also has the attraction that these leave out. The error in a change was 1.2 eV, against 2.1 for predicting none. HSE06's thermodynamic levels in two silicate glasses failed against redox potentials in melts: under 80% of pairs were in order, and changes were worse than predicting none. A melt compensates each charge and these cells don't, and the errors follow the defect's charge, by about 1 eV for each unit.", "definitions": "A level is the Fermi level at which two relaxed charges are equal in energy, whatever barrier lies between them. A vertical level keeps the atoms of its first charge, and has no attraction between electron and hole. Each method's edges are its own highest filled and lowest empty levels of the same cell with nothing added. They can be tail states, and they and the film's own traps can lie on the miscoordinated atoms that a fast quench leaves. U is the level at which a charge gains an electron less that at which it loses one. It is given only at sites where every carrier is on or beside the defect, so its mean needn't be the difference of the mean levels. A carrier counts as spread if under about half of it lies in a sphere of 15 atoms' volume. So small a cell can't hold a shallow, hydrogen-like state. A state with no unpaired electron is spin-restricted. Each method has its own state of each charge, which is the lowest that it found, except that one with a spread carrier has to be 0.7 eV lower to count, and one with a carrier trapped elsewhere 0.5 eV. Charges that weren't tried can be lower, as the film itself can trap further carriers. A bond is any contact within 0.45 Å of the covalent radii's sum that no third atom bridges at over 80°. Formation energies have the Fermi level at the method's own valence edge, and exchange atoms with solid I₂ and O₂ molecules. They leave out what the glass itself gained, where undoing the defect shows a gain. An atom's spin or share is that in its Voronoi cell.", "charges_tried": ["+1", "0", "−1"], "site": "5 of 6", "place_angstrom": [8.43, 10.26, 3.4], "bonds_of_the_O_that_was_there_in_r2scan": "Zr at 2.08, Zr at 2.18, Zr at 2.33, Zr at 2.41 Å", "the_host_cells_atoms_by_number_of_bonds_in_r2scan": {"O": {"2": 2, "3": 42, "4": 27, "5": 1}, "Zr": {"5": 1, "6": 13, "7": 16, "8": 6}}, "structure_before_relaxing_made_from_the_r2scan_host": {"lattice_angstrom": [[11.204, 0.225, 0.148], [0.222, 10.818, -0.21], [0.147, -0.21, 11.094]], "positions_angstrom": {"O1": [10.89, 10.2, 6.5], "O2": [0.36, 4.47, 8.98], "O3": [2.7, 1.7, 4.26], "O4": [1.97, 10.28, 7.81], "O5": [10.08, 2.82, 10.54], "O6": [5.48, 2.83, 4.78], "O7": [5.04, 0.45, 3.21], "O8": [6.17, 8.89, 4.09], "O9": [1.92, 9.09, 10.5], "O10": [4.14, 3.15, 9.76], "O11": [0.84, 1.11, 2.37], "O12": [7.77, 1.85, 2.73], "O13": [2.63, 1.55, 0.39], "O14": [1.19, 3.8, 0.32], "O15": [4.67, 7.08, 9.78], "O16": [3.24, 2.9, 6.46], "O17": [1.28, 7.68, 4.29], "O18": [2.52, 5.21, 7.84], "O19": [7.47, 0.06, 6.06], "O20": [2.7, 5.44, 1.47], "O21": [10.28, 1.81, 4.56], "O22": [6.87, 7.38, 0.7], "O23": [0.3, 4.13, 6.04], "O24": [10.19, 2.56, 7.76], "O25": [10.8, 9.93, 1.43], "O26": [4.38, 7.54, 1.71], "O27": [7.12, 6.85, 3.22], "O28": [11.03, 7.25, 10.78], "O29": [4.79, 0.23, 5.97], "O30": [9.69, 4.94, 4.52], "O31": [9.7, 10.87, 9.05], "O32": [9.7, 5.46, 0.85], "O33": [10.07, 2.91, 2.05], "O34": [9.14, 7.84, 1.9], "O35": [2.51, 10.11, 5.38], "O36": [2.15, 5.13, 4.26], "O37": [9.0, 8.88, 10.55], "O38": [9.23, 0.97, 0.76], "O39": [6.36, 2.26, 7.9], "O40": [8.51, 8.19, 6.68], "O41": [6.8, 10.05, 9.03], "O42": [9.81, 7.74, 4.38], "O43": [4.18, 0.34, 8.48], "O44": [7.2, 5.64, 5.64], "O45": [0.42, 6.78, 6.59], "O46": [3.89, 7.79, 4.62], "O47": [4.35, 9.53, 10.66], "O48": [1.83, 1.82, 8.64], "O49": [10.95, 10.18, 3.94], "O50": [1.6, 7.66, 1.62], "O51": [2.91, 10.03, 2.82], "O52": [8.48, 4.42, 7.31], "O53": [7.82, 2.66, 5.45], "O54": [4.72, 5.53, 3.45], "O55": [4.66, 5.13, 5.95], "O56": [5.74, 7.42, 6.9], "O57": [7.32, 7.23, 9.29], "O58": [0.99, 1.46, 6.32], "O59": [2.79, 7.69, 7.61], "O60": [0.53, 0.34, 10.2], "O61": [7.14, 1.96, 10.75], "O62": [0.31, 8.46, 8.47], "O63": [6.81, 9.99, 0.74], "O64": [9.6, 6.25, 8.82], "O65": [7.54, 4.67, 2.09], "O66": [2.15, 6.25, 10.26], "O67": [5.98, 4.94, 8.21], "O68": [3.77, 3.03, 2.38], "O69": [11.19, 6.23, 2.79], "O70": [7.97, 4.44, 10.28], "O71": [5.27, 4.54, 0.44], "Zr72": [6.42, 3.89, 6.37], "Zr73": [3.07, 7.94, 0.08], "Zr74": [6.74, 1.24, 4.27], "Zr75": [5.82, 5.89, 1.76], "Zr76": [6.13, 8.51, 10.31], "Zr77": [9.62, 4.12, 9.04], "Zr78": [8.42, 3.24, 0.89], "Zr79": [3.2, 1.03, 2.34], "Zr80": [0.26, 2.06, 0.53], "Zr81": [7.96, 0.06, 10.62], "Zr82": [11.11, 0.8, 8.26], "Zr83": [11.08, 8.49, 2.81], "Zr84": [0.84, 6.49, 8.65], "Zr85": [8.92, 6.85, 10.73], "Zr86": [10.99, 9.47, 10.43], "Zr87": [6.07, 3.49, 9.68], "Zr88": [9.68, 0.8, 2.75], "Zr89": [4.27, 6.28, 7.85], "Zr90": [3.67, 3.69, 4.51], "Zr91": [6.09, 0.3, 7.6], "Zr92": [0.67, 5.75, 0.69], "Zr93": [7.34, 8.83, 2.36], "Zr94": [0.93, 0.61, 4.47], "Zr95": [1.55, 3.49, 7.53], "Zr96": [9.26, 9.5, 5.44], "Zr97": [7.84, 6.55, 7.5], "Zr98": [3.29, 3.73, 0.51], "Zr99": [2.96, 0.88, 6.88], "Zr100": [2.69, -0.08, 9.9], "Zr101": [9.7, 3.31, 5.79], "Zr102": [1.42, 8.63, 6.53], "Zr103": [9.01, 5.92, 2.86], "Zr104": [5.75, 6.85, 4.9], "Zr105": [2.85, 6.77, 3.14], "Zr106": [4.32, 9.78, 4.24], "Zr107": [0.25, 5.83, 4.84], "I108": [8.43, 10.26, 3.4]}}, "gap_in_hse06_ev": 5.26, "gap_in_r2scan_ev": 4.09, "levels": [{"charges": "+1/0", "above_valence_edge_in_hse06_ev": 4.25, "below_conduction_edge_in_hse06_ev": 1.01, "above_valence_edge_in_r2scan_ev": 3.35, "notes_on_hse06": ["Here the spin changes on the atoms beside the I, and hardly on the I itself."]}, {"charges": "0/−1", "above_valence_edge_in_hse06_ev": 4.53, "below_conduction_edge_in_hse06_ev": 0.73, "above_valence_edge_in_r2scan_ev": 3.7, "notes_on_hse06": ["Here the spin changes on the atoms beside the I, and hardly on the I itself."]}], "vertical_levels": [{"from_charge": "0", "to_charge": "+1", "above_valence_edge_in_hse06_ev": 3.17, "below_conduction_edge_in_hse06_ev": 2.09}, {"from_charge": "−1", "to_charge": "0", "above_valence_edge_in_hse06_ev": 3.79, "below_conduction_edge_in_hse06_ev": 1.47}], "u_by_charge_in_hse06_ev": {"0": 0.28}, "states_in_hse06": [{"charge": "+1", "unpaired_electrons": 0, "lowest_of_the_charges_tried_at_fermi_levels": "below 4.25 eV", "formation_energy_in_r2scan_ev": 3.47, "correction_included_in_hse06_ev": 0.26, "bonds_of_the_added_I": "Zr at 2.84, Zr at 2.92, Zr at 3.09 Å", "unpaired_electrons_tried_in_either_method": [0], "starts": {"HSE06": 1, "r²SCAN": 9}, "largest_force_ev_per_angstrom": 0.036, "relaxed_positions_of_atoms_that_moved_over_0.15_angstrom": {"O1": [11.1, 10.21, 6.61], "O3": [2.41, 2.24, 3.98], "O4": [2.14, 10.24, 7.89], "O5": [10.24, 2.81, 10.45], "O6": [5.44, 3.34, 4.44], "O7": [5.04, 0.89, 3.13], "O8": [6.04, 8.81, 4.11], "O9": [1.97, 8.91, 10.54], "O10": [4.07, 4.04, 9.35], "O11": [0.97, 1.1, 2.0], "O12": [7.3, 1.84, 1.37], "O13": [2.81, 1.69, 0.22], "O14": [1.31, 3.99, 0.63], "O15": [4.54, 6.88, 9.76], "O18": [2.32, 5.17, 7.61], "O19": [8.02, 0.27, 6.9], "O20": [3.71, 5.92, 1.24], "O21": [10.53, 1.85, 4.4], "O22": [6.61, 6.75, 0.82], "O23": [0.28, 4.06, 5.85], "O24": [10.42, 2.58, 7.65], "O25": [10.88, 9.65, 1.44], "O26": [4.4, 8.23, 2.03], "O27": [6.87, 6.61, 3.31], "O29": [4.93, 0.29, 6.08], "O31": [9.89, 10.86, 8.98], "O32": [9.4, 5.42, 0.95], "O33": [10.13, 2.75, 1.87], "O34": [8.72, 7.83, 1.82], "O35": [2.71, 10.24, 5.47], "O36": [2.07, 5.32, 4.1], "O37": [9.06, 8.88, 10.36], "O38": [9.41, 0.59, 0.61], "O39": [5.93, 2.54, 7.53], "O40": [8.48, 7.96, 6.9], "O41": [7.18, 9.84, 8.76], "O42": [9.77, 7.44, 4.3], "O43": [4.33, 0.17, 8.63], "O44": [7.14, 5.81, 5.75], "O46": [3.79, 8.02, 4.85], "O47": [4.42, 9.32, 10.48], "O49": [11.37, 10.28, 3.76], "O50": [1.61, 7.46, 1.69], "O51": [2.96, 10.56, 3.01], "O52": [8.47, 4.22, 7.18], "O53": [7.78, 2.75, 4.96], "O54": [4.57, 5.78, 3.65], "O56": [5.54, 7.52, 7.26], "O57": [7.18, 7.25, 9.46], "O58": [1.18, 1.41, 6.38], "O59": [2.66, 7.55, 7.84], "O60": [0.69, 0.3, 10.22], "O61": [6.79, 1.46, 9.69], "O62": [0.16, 8.41, 8.44], "O63": [6.73, 9.79, 0.64], "O64": [9.3, 6.03, 9.01], "O65": [7.39, 4.19, 2.42], "O66": [2.17, 5.96, 10.43], "O67": [6.16, 5.0, 8.14], "O68": [3.85, 3.46, 2.27], "O70": [7.94, 3.95, 10.13], "O71": [5.4, 4.05, 0.32], "Zr72": [6.46, 3.94, 6.15], "Zr73": [3.23, 7.85, 0.18], "Zr74": [6.64, 2.18, 3.28], "Zr75": [5.68, 5.37, 1.93], "Zr76": [5.68, 8.46, 9.08], "Zr77": [9.63, 4.01, 8.91], "Zr78": [8.56, 3.37, 0.82], "Zr79": [3.23, 1.5, 2.26], "Zr80": [0.49, 2.2, 0.33], "Zr81": [7.78, -0.06, 10.83], "Zr82": [11.36, 0.84, 8.29], "Zr83": [11.05, 8.44, 3.03], "Zr85": [8.69, 6.97, 10.85], "Zr87": [6.08, 3.41, 9.48], "Zr88": [10.23, 0.72, 2.5], "Zr89": [4.14, 5.83, 8.0], "Zr90": [3.49, 3.93, 4.53], "Zr91": [6.3, 0.59, 7.77], "Zr92": [0.42, 5.85, 0.7], "Zr93": [6.61, 8.45, 2.1], "Zr94": [1.18, 0.66, 4.49], "Zr95": [1.43, 3.41, 7.4], "Zr96": [9.3, 9.62, 7.46], "Zr97": [7.77, 6.35, 7.68], "Zr98": [3.31, 4.3, 0.16], "Zr99": [3.16, 0.9, 7.05], "Zr100": [2.76, -0.21, 10.0], "Zr101": [9.72, 3.2, 5.61], "Zr103": [8.85, 6.05, 3.0], "Zr104": [5.63, 6.97, 5.06], "Zr105": [2.94, 7.04, 3.27], "Zr106": [4.43, 10.02, 4.27], "I108": [8.24, 10.5, 3.74]}}, {"charge": "0", "unpaired_electrons": 1, "carriers": "on or beside the defect", "lowest_of_the_charges_tried_at_fermi_levels": "above 4.25 eV and below 4.53 eV", "formation_energy_in_r2scan_ev": 6.83, "bonds_of_the_added_I": "Zr at 2.82, Zr at 2.89, Zr at 3.08 Å", "atoms_with_most_spin": [{"atom": "Zr74", "spin": 0.29, "from_the_added_atom_angstrom": 2.9, "bonds": "O at 2.04, O at 2.09, O at 2.12, O at 2.20, O at 2.31, I at 2.89 Å"}, {"atom": "Zr88", "spin": 0.26, "from_the_added_atom_angstrom": 2.8, "bonds": "O at 2.11, O at 2.14, O at 2.15, O at 2.16, O at 2.17, O at 2.20, I at 2.82 Å"}, {"atom": "Zr78", "spin": 0.11, "from_the_added_atom_angstrom": 4.7, "bonds": "O at 1.99, O at 2.13, O at 2.14, O at 2.15, O at 2.19, O at 2.28, O at 2.49 Å"}], "unpaired_electrons_tried_in_either_method": [1], "starts": {"HSE06": 1, "r²SCAN": 22}, "largest_force_ev_per_angstrom": 0.019, "relaxed_positions_of_atoms_that_moved_over_0.15_angstrom": {"O1": [11.08, 10.2, 6.65], "O3": [2.48, 2.19, 4.03], "O4": [2.11, 10.22, 7.9], "O5": [10.34, 2.77, 10.46], "O6": [5.48, 3.32, 4.43], "O7": [5.03, 0.8, 3.18], "O8": [6.04, 8.74, 4.15], "O9": [1.96, 8.86, 10.53], "O10": [4.06, 4.02, 9.34], "O11": [0.98, 1.12, 2.09], "O12": [6.96, 1.78, 1.26], "O13": [2.81, 1.6, 0.25], "O14": [1.36, 3.99, 0.65], "O15": [4.53, 6.85, 9.79], "O18": [2.32, 5.16, 7.62], "O19": [8.01, 0.23, 6.93], "O20": [3.73, 5.95, 1.29], "O21": [10.53, 1.85, 4.47], "O22": [6.62, 6.69, 0.88], "O23": [0.29, 4.08, 5.88], "O24": [10.43, 2.58, 7.68], "O25": [10.78, 9.77, 1.43], "O26": [4.39, 8.24, 2.09], "O27": [6.9, 6.53, 3.35], "O29": [4.9, 0.25, 6.09], "O31": [9.91, 10.83, 9.04], "O32": [9.45, 5.42, 0.89], "O33": [10.27, 2.88, 1.91], "O34": [8.75, 7.79, 1.85], "O35": [2.69, 10.22, 5.47], "O36": [2.08, 5.3, 4.12], "O39": [5.92, 2.51, 7.54], "O40": [8.53, 7.92, 6.96], "O41": [7.16, 9.8, 8.78], "O42": [9.79, 7.42, 4.27], "O43": [4.3, 0.11, 8.62], "O44": [7.14, 5.79, 5.8], "O46": [3.77, 7.97, 4.88], "O47": [4.41, 9.3, 10.51], "O49": [11.34, 10.26, 3.78], "O50": [1.59, 7.48, 1.69], "O51": [2.94, 10.51, 3.01], "O52": [8.49, 4.22, 7.24], "O53": [7.8, 2.73, 5.06], "O54": [4.57, 5.75, 3.67], "O56": [5.55, 7.48, 7.29], "O57": [7.17, 7.24, 9.5], "O58": [1.18, 1.4, 6.39], "O59": [2.66, 7.55, 7.85], "O60": [0.68, 0.26, 10.28], "O61": [6.7, 1.39, 9.67], "O62": [0.13, 8.38, 8.44], "O63": [6.68, 9.68, 0.66], "O64": [9.27, 6.0, 9.09], "O65": [7.46, 4.1, 2.37], "O66": [2.18, 5.95, 10.45], "O67": [6.16, 4.96, 8.19], "O68": [3.87, 3.45, 2.28], "O70": [7.95, 3.78, 10.18], "O71": [5.38, 4.09, 0.31], "Zr72": [6.48, 3.9, 6.17], "Zr73": [3.22, 7.84, 0.22], "Zr74": [6.7, 2.1, 3.26], "Zr75": [5.71, 5.26, 1.98], "Zr76": [5.67, 8.43, 9.11], "Zr78": [8.59, 3.08, 0.86], "Zr79": [3.27, 1.47, 2.29], "Zr80": [0.56, 2.17, 0.39], "Zr81": [7.65, -0.06, 10.9], "Zr82": [11.35, 0.85, 8.33], "Zr83": [11.01, 8.47, 2.99], "Zr85": [8.69, 6.98, 10.89], "Zr87": [6.08, 3.36, 9.51], "Zr88": [10.14, 0.84, 2.59], "Zr89": [4.15, 5.79, 8.03], "Zr90": [3.53, 3.9, 4.54], "Zr91": [6.27, 0.54, 7.76], "Zr92": [0.36, 5.79, 0.69], "Zr93": [6.6, 8.38, 2.15], "Zr94": [1.17, 0.64, 4.47], "Zr95": [1.42, 3.4, 7.41], "Zr96": [9.3, 9.6, 7.51], "Zr97": [7.76, 6.31, 7.73], "Zr98": [3.32, 4.38, 0.15], "Zr99": [3.14, 0.87, 7.05], "Zr100": [2.75, -0.24, 10.01], "Zr101": [9.71, 3.21, 5.65], "Zr103": [8.88, 5.97, 2.94], "Zr104": [5.63, 6.92, 5.08], "Zr105": [2.92, 7.01, 3.28], "Zr106": [4.42, 9.98, 4.26], "I108": [8.22, 10.44, 3.76]}}, {"charge": "−1", "unpaired_electrons": 0, "carriers": "on or beside the defect", "lowest_of_the_charges_tried_at_fermi_levels": "above 4.53 eV", "formation_energy_in_r2scan_ev": 10.53, "correction_included_in_hse06_ev": -0.11, "bonds_of_the_added_I": "Zr at 2.80, Zr at 2.86, Zr at 3.05 Å", "shortest_new_or_shortened_unbridged_contacts_between_the_films_cations": ["Zr74–Zr88 at 3.58 Å"], "other_minima": [{"uncorrected_energy_over_this_in_hse06_ev": 0.23, "unpaired_electrons": 2, "carriers": "some trapped elsewhere in the film"}], "unpaired_electrons_tried_in_either_method": [0, 2], "starts": {"HSE06": 2, "r²SCAN": 34}, "largest_force_ev_per_angstrom": 0.028, "relaxed_positions_of_atoms_that_moved_over_0.15_angstrom": {"O1": [11.06, 10.2, 6.66], "O3": [2.55, 2.15, 4.06], "O4": [2.09, 10.23, 7.89], "O5": [10.36, 2.76, 10.47], "O6": [5.49, 3.32, 4.41], "O7": [5.02, 0.74, 3.15], "O8": [6.03, 8.74, 4.16], "O9": [1.95, 8.86, 10.52], "O10": [4.05, 4.02, 9.34], "O11": [1.01, 1.15, 2.13], "O12": [6.88, 1.74, 1.2], "O13": [2.82, 1.58, 0.23], "O14": [1.37, 4.0, 0.63], "O15": [4.52, 6.86, 9.79], "O18": [2.31, 5.17, 7.63], "O19": [8.0, 0.2, 6.92], "O20": [3.73, 5.97, 1.29], "O21": [10.55, 1.87, 4.48], "O22": [6.63, 6.69, 0.89], "O23": [0.28, 4.09, 5.88], "O24": [10.43, 2.59, 7.68], "O26": [4.4, 8.25, 2.09], "O27": [6.9, 6.54, 3.35], "O31": [9.89, 10.86, 9.04], "O32": [9.45, 5.43, 0.88], "O33": [10.33, 2.91, 1.91], "O34": [8.76, 7.81, 1.85], "O35": [2.68, 10.21, 5.46], "O36": [2.08, 5.29, 4.12], "O37": [9.04, 8.93, 10.42], "O39": [5.91, 2.5, 7.53], "O40": [8.53, 7.9, 6.98], "O41": [7.15, 9.79, 8.76], "O42": [9.78, 7.42, 4.27], "O43": [4.29, 0.08, 8.6], "O44": [7.13, 5.79, 5.8], "O46": [3.76, 7.96, 4.87], "O47": [4.4, 9.3, 10.51], "O49": [11.32, 10.26, 3.82], "O50": [1.6, 7.5, 1.7], "O51": [2.92, 10.48, 2.99], "O52": [8.49, 4.23, 7.25], "O53": [7.8, 2.73, 5.1], "O54": [4.57, 5.75, 3.66], "O56": [5.54, 7.48, 7.29], "O57": [7.16, 7.24, 9.51], "O58": [1.17, 1.4, 6.38], "O59": [2.64, 7.56, 7.84], "O60": [0.68, 0.26, 10.27], "O61": [6.67, 1.37, 9.64], "O62": [0.11, 8.39, 8.45], "O63": [6.68, 9.64, 0.63], "O64": [9.25, 5.99, 9.12], "O65": [7.45, 4.1, 2.37], "O66": [2.17, 5.96, 10.45], "O67": [6.15, 4.95, 8.19], "O68": [3.83, 3.44, 2.25], "O70": [7.94, 3.74, 10.18], "O71": [5.37, 4.1, 0.31], "Zr72": [6.47, 3.89, 6.16], "Zr73": [3.22, 7.85, 0.23], "Zr74": [6.76, 2.08, 3.2], "Zr75": [5.72, 5.27, 1.98], "Zr76": [5.66, 8.44, 9.11], "Zr78": [8.61, 3.05, 0.92], "Zr79": [3.29, 1.44, 2.28], "Zr80": [0.57, 2.17, 0.4], "Zr81": [7.63, -0.03, 10.91], "Zr82": [11.34, 0.85, 8.33], "Zr83": [11.0, 8.49, 2.99], "Zr85": [8.69, 6.99, 10.89], "Zr87": [6.08, 3.34, 9.52], "Zr88": [10.08, 0.89, 2.61], "Zr89": [4.15, 5.79, 8.03], "Zr90": [3.54, 3.89, 4.54], "Zr91": [6.26, 0.53, 7.73], "Zr92": [0.35, 5.79, 0.69], "Zr93": [6.59, 8.39, 2.15], "Zr94": [1.17, 0.63, 4.44], "Zr95": [1.42, 3.41, 7.41], "Zr96": [9.29, 9.59, 7.55], "Zr97": [7.76, 6.3, 7.74], "Zr98": [3.32, 4.39, 0.16], "Zr99": [3.12, 0.88, 7.03], "Zr100": [2.75, -0.25, 9.99], "Zr101": [9.7, 3.22, 5.65], "Zr103": [8.88, 5.98, 2.94], "Zr104": [5.62, 6.91, 5.08], "Zr105": [2.92, 7.01, 3.28], "Zr106": [4.42, 9.98, 4.23], "I108": [8.21, 10.43, 3.74]}}]}